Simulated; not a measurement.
{"formula": "SrLaIn2", "space_group": "Pmmm", "property": "Bader charges", "method": {"name": "r²SCAN, with Bader's analysis of the density", "program": "our DFT code", "known_error": "In our tests on over 100 crystals, our DFT code's and VASP's mean charges of an element differed by 0.01 e in the median, and by about 0.3 e at most, in perchlorates, where our DFT code's match a calculation with all the electrons."}, "notes": ["A Bader charge is not an oxidation state: in a salt it's usually smaller, and in an alloy it also counts how the atoms share the space.", "Our own script averages the atoms' charges, and gives any maximum of the density on a bond between two like atoms of a non-metal or metalloid to those atoms.", "Electrons between the atoms, as in an electride, count as an atom's unless the density has a maximum there."], "caution": "The crystal's structure or ground state is in some doubt; see the notes after the results.", "values": {"mean_charges_e": {"Sr": 1.27, "La": 1.16, "In": -1.21}, "mean_basin_volumes_Å3": {"Sr": 22.0, "La": 26.4, "In": 39.7}}, "structure": {"cell": {"a": 3.69, "b": 4.668, "c": 7.425}, "sites": [["Sr", "1a", 0, 0, 0], ["La", "1c", 0, 0, 0.5], ["In", "2t", 0.5, 0.5, 0.2723]], "relaxed_in": "r²SCAN", "starting_structure": "a calculated one from the Alexandria database"}, "ground_state": {"method": "r²SCAN", "program": "our DFT code", "energy_above_hull_meV_per_atom": 43, "magnetic_order": "none"}, "notes_on_the_results": {"notes": ["The remaining notes are on the crystal's structure and ground state.", "Started from a learned potential's guess instead, DFT relaxes the crystal into another form, with space group P4/mmm and 32.15 Å³ per atom, which is 15 meV per atom lower.", "Another structure of this formula, one built by analogy with a form of SrLaGa₂, in space group P2_1/m, lies 36 meV per atom below the crystal."]}, "run_times": {"this_property": ["Our DFT code, r²SCAN single point with Bader charges (4 atoms, 1,694 k-points): 28 s on 4 vCPUs (Intel Xeon)."]}}